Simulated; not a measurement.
{"formula": "Y2MgGe2", "space_group": "P4/mbm", "property": "band gap", "method": {"name": "HSE06, without phonons or spin–orbit coupling", "program": "dft", "known_error": "In our tests HSE06 closed several narrow gaps, of up to 0.3 eV, and an optical one of 0.75 eV. A zero can also be false where the real crystal has a lower symmetry."}, "values": {"band_gap_eV": 0.0}, "structure": {"cell": {"a": 7.264, "c": 4.242}, "sites": [["Y", "4g", 0.178, 0.678, 0], ["Mg", "2b", 0, 0, 0.5], ["Ge", "4h", 0.3775, 0.8775, 0.5]], "relaxed_in": "r²SCAN", "starting_structure": "a calculated one from the Materials Project"}, "ground_state": {"method": "r²SCAN", "program": "dft", "energy_above_hull_meV_per_atom": 0, "band_gap_eV": 0.0, "magnetic_order": "none"}, "run_times": {"this_property": ["HSE06 single point with band energies (10 atoms, 64 k-points, bands at 5 k-points): 82 s on 16 vCPUs (Intel Xeon)."]}}